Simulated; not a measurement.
{"formula": "CsLaIn2Br6", "space_group": "R3", "property": "band gap", "method": {"name": "HSE06, without phonons or spin–orbit coupling, but for the values that name the coupling", "program": "dft", "known_error": "In our tests on 31 oxides and halides of Zn, Cd, Ga, In, Ge, Sn or Sb, HSE06's gap was nearly always narrower than the measured one, by 0.55 eV on average."}, "notes": ["HSE06's band edges were sought on its k-mesh, at points where the ground state's bands lie at or near their edges, and where its own levels pointed to a narrower gap. So a place that symmetry doesn't fix is usually taken from those bands, and is only rough.", "Coordinates of k are in the reciprocal axes of the conventional cell."], "caution": "The crystal's structure or ground state is in some doubt; see the notes after the results.", "structure": {"cell": {"a": 8.462, "c": 18.9}, "sites": [["Cs", "3a", 0, 0, 0], ["La", "3a", 0, 0, 0.4569], ["In", "3a", 0, 0, 0.2345], ["In", "3a", 0, 0, 0.7584], ["Br", "9b", 0.0603, 0.3316, 0.5297], ["Br", "9b", 0.0441, 0.7657, 0.3506]], "relaxed_in": "r²SCAN+rVV10", "starting_structure": "a calculated one from the Alexandria database"}, "values": {"band_gap_eV": 3.81, "gap_type": "indirect", "valence_top_at": "Γ", "conduction_bottom_at": "near k = (0.52, −0.37, 0.94)", "least_direct_gap_eV": 4.03, "least_direct_gap_at": "near k = (0.52, −0.37, 0.94)", "band_gap_with_spin_orbit_eV": 3.72}, "ground_state": {"method": "r²SCAN+rVV10", "program": "dft", "energy_above_hull_meV_per_atom": 86, "band_gap_eV": 3.11, "magnetic_order": "none"}, "notes_on_the_results": {"notes": ["The gap with spin–orbit coupling is HSE06's, less the 0.09 eV that the coupling takes from the gap in r²SCAN on this structure.", "The remaining notes are on the crystal's structure and ground state.", "The crystal's relaxation moved far from the starting structure."]}, "run_times": {"this_property": ["HSE06 single point with band energies (10 atoms, 16 k-points, bands at 3 k-points): 51 s on 16 vCPUs (Intel Xeon).", "r²SCAN single point, 2 runs (10 atoms): 8 s (3×3×3 k-mesh) and 19 s (98 k-points) on 4 vCPUs (Intel Xeon).", "r²SCAN single point with band energies, 2 runs (10 atoms, 3×3×3 k-mesh): 23 s (bands at 25 k-points) and 29 s (bands at 47 k-points) on 4 vCPUs (Intel Xeon).", "r²SCAN+SOC single point with band energies (10 atoms, 3×3×3 k-mesh, with a search for the band edges over many further k-points): 21 s on 16 vCPUs (Intel Xeon).", "Together these used 24 vCPU-minutes.", "Of these, the runs added for a study of the band edges with spin–orbit coupling (methods run: r²SCAN, r²SCAN+SOC) used 11 vCPU-minutes.", "A calculation may also rest on runs that weren't added for it."]}}